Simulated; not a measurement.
{"formula": "Y3TaO7", "space_group": "C222_1", "property": "point defect", "of": {"defect": "W on Ta's site"}, "method": {"name": "HSE06 supercell at one k-point, with the atoms held where r²SCAN left them after a search in PBEsol, and corrected for its size", "program": "VASP 6.6.1, with our DFT code for the band gap and the permittivities, and pydefect 0.10.1 for the correction", "known_error": "Twenty donors' levels were 0.13 eV from measured ones on average, but the eight deeper than 0.1 eV were 0.3 off and the worst 1.2."}, "notes": ["Charges from +1 to −3 were calculated, in a supercell of 66 atoms whose images lie 9.8 Å apart. There, at one mean-value k-point, away from Γ, VASP relaxed 19 defect structures with PBEsol, and then, with r²SCAN, the best at each charge that the defect held. A relaxation stops, often at its first step in the second functional, once it is predicted to gain under 4 meV more in the first or 8 meV in the second, and that gain is counted. One that runs out of steps may have up to 50 meV left. The size correction (after Kumagai and Oba) uses a static permittivity of 22 to 24 by axis.", "Where W has a partly filled d or f shell, its levels are less sure, since its structures and spins are r²SCAN's, and a hybrid too can misplace such a shell.", "Each charge's spin was chosen in PBEsol, at a k-point that splits degenerate levels, so a higher one may be the true one. Only the nearest neighbours are listed, so longer bonds may be left out.", "The remaining notes are on the crystal's structure and ground state.", "In a wide-gap oxide of Ti, V, Nb, Ta, Mo or W, the gap in r²SCAN is typically 0 to 15% below the measured edge of absorption, by our tests."], "caution": "Some of these results are doubtful; see the notes after them.", "values": {"host_band_gap_eV": 5.15, "stable_charges": null, "transition_levels": [{"charges": "+1/0", "above_valence_band_eV": 3.2, "below_conduction_band_eV": 1.94}, {"charges": "0/-2", "above_valence_band_eV": null, "below_conduction_band_eV": null}, {"charges": "-2/-3", "above_valence_band_eV": 4.24, "below_conduction_band_eV": 0.9}]}, "structure": {"cell": {"a": 7.505, "b": 10.491, "c": 7.432}, "sites": [["Y", "4a", -0.0324, 0, 0], ["Y", "8c", 0.2328, 0.2675, 0.2579], ["Ta", "4a", 0.4982, 0, 0], ["O", "4b", 0, 0.1396, 0.25], ["O", "4b", 0, 0.433, 0.25], ["O", "4b", 0, 0.8712, 0.25], ["O", "8c", 0.1804, 0.3717, 0.5425], ["O", "8c", 0.2046, 0.3772, 0.9755]], "relaxed_in": "r²SCAN", "starting_structure": "a measured one from the Crystallography Open Database"}, "ground_state": {"method": "r²SCAN", "program": "our DFT code", "energy_above_hull_meV_per_atom": 0, "magnetic_order": "none"}, "notes_on_the_results": {"notes": ["VASP then ran HSE06 on five of the defect's structures and on the perfect cell, with the atoms held. Those are the states that were stable in r²SCAN or might become so, and the hybrid hasn't tested any other charge. The valence-band top is the perfect cell's highest level, moved by r²SCAN's step from its k-point to the true top, and the gap of 5.1 eV is HSE06's by our DFT code. These values leave out spin–orbit coupling, which narrows the ground state's gap by 0.07 eV.", "At a charge of −1 it was run only without spin, between two states that have spin. So a lower state there may have been missed, and the level that skips it isn't settled.", "As the Fermi level rises through the gap, the defect's charge seems to go from +1 to 0, then −2, then −3. (+1/0) lies 3.20 eV above the valence-band top and 1.94 eV below the conduction-band bottom. (0/−2) isn't settled, and came out 4.07 eV above the valence-band top and 1.08 eV below the conduction-band bottom. It takes more than one electron at once (negative U), and there the charge −1 lies 0.23 eV higher. (−2/−3) lies 4.24 eV above the valence-band top and 0.90 eV below the conduction-band bottom.", "Counting from the valence-band top, the study from r²SCAN's energies, in the same gap, has (+1/0) at 3.38 eV; (0/−2) at 4.04 eV; (−2/−3) at 4.28 eV.", "At a charge of +1, it has 6 O at 1.85 to 1.96 Å, where Ta had 6 O at 1.93 to 2.02 Å. At a charge of 0, with one unpaired electron and 83% of the atoms' spin on one W, it has 6 O at 1.87 to 2.05 Å, where Ta had 6 O at 1.93 to 2.02 Å. At a charge of −2, with one unpaired electron and 82% of the atoms' spin on one W, it has 6 O at 2.01 to 2.14 Å, where Ta had 6 O at 1.93 to 2.02 Å, and lies 0.3 Å off the site. At a charge of −3, with two unpaired electrons and 84% of the atoms' spin on one W, it has 6 O at 2.03 to 2.17 Å, where Ta had 6 O at 1.93 to 2.02 Å, and lies 0.3 Å off the site.", "In the study in r²SCAN, the last electron at a charge of −3 is bound hardly more deeply, if at all, than one that traps itself in the perfect crystal, which gains 0.84 eV with its self-interaction avoided. So it may belong or pass to the host, and that charge may not be stable. In such a compound of Ta, HSE06's gap may be too wide as well as too narrow, and the levels' depths err with it.", "Another form of this crystal is 1 meV per atom lower, so this one may be unstable to a distortion that this supercell can't hold."]}, "run_times": {"this_property": ["Our DFT code, r²SCAN single point (22 atoms, 36 k-points): 15 s on 4 vCPUs (AMD EPYC).", "Our DFT code, HSE06 single point with band energies (22 atoms, 3×3×3 k-mesh, bands at 4 k-points): 82 s on 16 vCPUs (AMD EPYC).", "Our DFT code, r²SCAN single point with band energies (22 atoms, 64 k-points, bands at 4 k-points): 20 s on 4 vCPUs (AMD EPYC).", "Our DFT code, r²SCAN DFPT Γ-point phonons, permittivity and Born charges with their ground state (22 atoms, 36 k-points, further k-points of its own for the field's response): 81 s on 16 vCPUs (AMD EPYC).", "pydefect, finite-size charge corrections, 24 runs: 2 to 3 s each on 4 vCPUs, summing to 61 s.", "Its runs, timed or not, include those on the perfect crystal, and the semilocal search for the defect's structures."]}}